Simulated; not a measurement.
{"material": "amorphous TiO₂", "defect": "holes trapped by the film itself, singly and as a closed-shell pair", "method": "These results are calculated by density functional theory, in the hybrid HSE06 unless a key names another functional. The film is modelled by 6 periodic cells, with no surface, which were chosen from 8 for a low energy and a wide gap. First the learned potential PET-MAD-S 1.6 quenched them from the melt at about 50 K/ps, with springs to keep hot anions from pairing. r²SCAN then aged each by keeping whichever of over 100 local disturbances lowered it, and r²SCAN+rVV10 relaxed it to zero stress. Plain r²SCAN then relaxed its atoms once more. Each site is one cell, with the deepest trap that was found in it at each charge. A pair can lie elsewhere than a single carrier, or switch several bonds, so U needn't be one trap's. Our plane-wave PAW DFT code relaxed each charge at fixed volume and spin, first in r²SCAN (500 eV) from distorted starts and from the neighbouring charges' structures, and then in HSE06 (450 eV) from the best of those, at Γ. Spin–orbit coupling and zero-point motion are left out. Charged cells have Kumagai and Oba's correction, and vertical levels that of Gake et al., both in our own code, with the film's dielectric constants from perturbation theory in r²SCAN, at Γ in one to three of its cells.", "known_error": "In our tests, mostly on vacancies, H and main-group guests in oxides and nitrides, a site's thermodynamic level in HSE06 moved by 0.05 eV in VASP at the same structures (root mean square), by 0.2 in a cell four times as large, and by 0.2 with 60% more starts, which moved a mean of six sites by 0.1. Most hardly moved, and a few by 1 eV or more. Those starts moved HSE06's vertical levels by 0.4 eV, and formation energies in both HSE06 and r²SCAN by 0.2, apart from two sites in Si₃N₄. Where we compared them, HSE06's gaps of such cells lay from about 1.5 eV under measured ones (SiO₂ and AlN) to about 1 over (Nb₂O₅), so whether a level near an edge is in a real film's gap isn't settled.", "check_against_measurements": "In HSE06, eleven vertical levels in amorphous oxides were 0.9 eV from measured absorption, photoemission and detrapping energies (root mean square), which misses our bar of 0.6, though an absorption also has the attraction that these leave out. The error in a change was 1.2 eV, against 2.1 for predicting none. HSE06's thermodynamic levels in two silicate glasses failed against redox potentials in melts: under 80% of pairs were in order, and changes were worse than predicting none. A melt compensates each charge and these cells don't, and the errors follow the defect's charge, by about 1 eV for each unit.", "definitions": "A level is the Fermi level at which two relaxed charges are equal in energy, whatever barrier lies between them. A vertical level keeps the atoms of its first charge, and has no attraction between electron and hole. Each method's edges are its own highest filled and lowest empty levels of the same cell with nothing added. They can be tail states, and they and the film's own traps can lie on the miscoordinated atoms that a fast quench leaves. U is the level at which a charge gains an electron less that at which it loses one. A carrier counts as spread if under about half of it lies in a sphere of 15 atoms' volume. So small a cell can't hold a shallow, hydrogen-like state. A state with no unpaired electron is spin-restricted. Each method has its own state of each charge, which is the lowest that it found, except that one with a spread carrier has to be 0.7 eV lower to count. Charges that weren't tried can be lower, as the film itself can trap further carriers. A bond is any contact within 0.45 Å of the covalent radii's sum that no third atom bridges at over 80°. An atom's spin or share is that in its Voronoi cell.", "charges_tried": ["+2", "+1", "0"], "site": "6 of 6", "the_host_cells_atoms_by_number_of_bonds_in_r2scan": {"O": {"2": 15, "3": 45, "4": 12}, "Ti": {"5": 8, "6": 23, "7": 5}}, "structure_before_relaxing_made_from_the_r2scan_host": {"lattice_angstrom": [[10.582, -0.169, -0.152], [-0.168, 10.951, 0.12], [-0.153, 0.122, 10.548]], "positions_angstrom": {"O1": [-0.01, 3.15, 8.22], "O2": [9.37, 5.27, 8.88], "O3": [4.66, -0.02, 1.69], "O4": [3.52, 3.83, 6.7], "O5": [1.16, 2.45, 2.52], "O6": [7.96, 3.39, 7.78], "O7": [9.93, 7.89, 6.51], "O8": [0.43, 7.26, 8.75], "O9": [1.83, 9.92, 9.15], "O10": [1.32, 9.81, 6.56], "O11": [4.61, 10.17, 10.16], "O12": [5.74, 5.97, 4.16], "O13": [5.62, 3.78, 8.56], "O14": [8.03, 3.57, 0.27], "O15": [0.67, 0.61, 4.63], "O16": [9.16, 1.46, 3.09], "O17": [7.42, 1.65, 5.21], "O18": [1.47, 5.74, 0.22], "O19": [4.72, 2.76, 0.78], "O20": [10.18, -0.33, 0.87], "O21": [1.76, 2.77, 5.14], "O22": [5.36, 8.09, 8.54], "O23": [0.26, 4.29, 3.61], "O24": [9.64, 9.71, 8.53], "O25": [5.68, 10.99, 4.35], "O26": [4.63, 3.5, 3.89], "O27": [6.1, 4.71, 1.46], "O28": [6.47, 1.17, 0.17], "O29": [2.71, 4.11, 1.88], "O30": [10.23, 8.82, 3.35], "O31": [8.55, 1.42, 9.38], "O32": [7.33, 10.29, 2.22], "O33": [3.77, 10.02, 7.43], "O34": [6.11, 7.77, 0.71], "O35": [7.59, 6.44, 2.45], "O36": [2.42, 8.8, 2.45], "O37": [0.41, 1.0, 9.59], "O38": [1.6, 11.02, 2.26], "O39": [7.51, 7.66, 5.13], "O40": [1.88, 4.78, 8.23], "O41": [8.64, 7.13, 0.03], "O42": [3.81, 5.35, 9.89], "O43": [2.73, 7.62, 7.74], "O44": [9.64, 6.5, 4.27], "O45": [8.19, 5.31, 6.35], "O46": [0.36, 5.3, 6.32], "O47": [4.0, 1.53, 8.75], "O48": [7.36, 9.68, 10.12], "O49": [9.75, 5.23, 1.09], "O50": [1.84, 1.57, 7.21], "O51": [6.51, 9.68, 6.74], "O52": [2.88, 5.04, 4.55], "O53": [3.11, 10.13, 4.9], "O54": [6.7, 5.86, 9.69], "O55": [5.56, 5.92, 6.8], "O56": [6.58, 1.99, 2.82], "O57": [8.51, 10.13, 4.84], "O58": [3.34, 1.38, 3.77], "O59": [4.65, 8.32, 5.73], "O60": [1.79, 7.45, 5.09], "O61": [7.66, 7.31, 7.89], "O62": [5.93, 3.48, 5.94], "O63": [0.57, 8.12, 0.8], "O64": [5.29, 8.68, 2.81], "O65": [2.96, 7.82, 10.3], "O66": [0.15, 3.09, 0.41], "O67": [2.66, 1.29, 0.13], "O68": [7.97, 4.11, 4.16], "O69": [9.87, 2.75, 5.64], "O70": [4.68, 1.25, 6.09], "O71": [1.31, 6.26, 2.64], "O72": [4.0, 6.35, 1.9], "Ti73": [6.78, 5.05, 8.0], "Ti74": [7.83, 5.43, 0.76], "Ti75": [2.17, 0.76, 5.47], "Ti76": [6.95, 7.91, 9.56], "Ti77": [10.16, 6.58, 10.28], "Ti78": [2.37, 7.3, 1.41], "Ti79": [5.65, 1.98, 4.56], "Ti80": [6.58, 2.72, 1.18], "Ti81": [0.74, 4.36, 1.75], "Ti82": [4.63, 4.91, 5.28], "Ti83": [11.09, 9.3, 1.92], "Ti84": [7.84, 5.87, 4.22], "Ti85": [0.95, 1.36, 0.87], "Ti86": [4.27, 4.63, 0.94], "Ti87": [-0.04, 2.32, 4.13], "Ti88": [3.79, 9.01, 8.99], "Ti89": [0.86, 6.01, 4.39], "Ti90": [5.02, 10.27, 5.98], "Ti91": [7.78, 0.33, 3.63], "Ti92": [4.69, 2.73, 7.41], "Ti93": [8.13, 3.26, 5.85], "Ti94": [9.2, 3.14, 9.23], "Ti95": [3.24, 10.59, 3.04], "Ti96": [9.7, 6.07, 7.18], "Ti97": [6.29, 7.83, 6.63], "Ti98": [2.78, 3.29, 3.62], "Ti99": [9.21, 8.47, 4.88], "Ti100": [4.68, 1.02, -0.04], "Ti101": [2.35, 6.23, 9.11], "Ti102": [1.21, 3.59, 6.98], "Ti103": [0.48, 9.05, 8.02], "Ti104": [9.09, -0.21, 9.76], "Ti105": [2.06, 0.79, 8.9], "Ti106": [2.75, 8.54, 6.1], "Ti107": [5.65, 6.99, 2.47], "Ti108": [5.99, 9.63, 1.24]}}, "gap_in_hse06_ev": 4.19, "gap_in_r2scan_ev": 2.93, "levels": [{"charges": "+2/+1", "above_valence_edge_in_hse06_ev": 2.28, "below_conduction_edge_in_hse06_ev": 1.9, "above_valence_edge_in_r2scan_ev": 1.27}, {"charges": "+1/0", "above_valence_edge_in_hse06_ev": 1.18, "below_conduction_edge_in_hse06_ev": 3.01, "above_valence_edge_in_r2scan_ev": 0.5}, {"charges": "+2/0", "above_valence_edge_in_hse06_ev": 1.73, "below_conduction_edge_in_hse06_ev": 2.45, "above_valence_edge_in_r2scan_ev": 0.89}], "vertical_levels": [{"from_charge": "+1", "to_charge": "0", "above_valence_edge_in_hse06_ev": 2.8, "below_conduction_edge_in_hse06_ev": 1.38}], "u_by_charge_in_hse06_ev": {"+1": -1.11}, "states_in_hse06": [{"charge": "+2", "unpaired_electrons": 0, "carriers": "bound", "lowest_of_the_charges_tried_at_fermi_levels": "below 1.73 eV", "correction_included_in_hse06_ev": 0.13, "new_bonds_between_anions": ["O6–O13 at 1.42 Å"], "trapped_pairs": [{"what": "two holes, in a new bond", "mainly_on": [{"atom": "O6", "bonds": "O at 1.42, Ti at 1.99, Ti at 2.29, Ti at 2.34 Å"}, {"atom": "O13", "bonds": "O at 1.42, Ti at 1.99, Ti at 2.08 Å"}]}], "unpaired_electrons_tried_in_either_method": [0], "starts": {"HSE06": 2, "r²SCAN": 12}, "largest_force_ev_per_angstrom": 0.024, "relaxed_positions_of_atoms_that_moved_over_0.15_angstrom": {"O1": [-0.35, 3.24, 8.12], "O4": [3.75, 3.9, 6.79], "O6": [7.55, 3.46, 7.97], "O13": [6.22, 3.51, 8.44], "O40": [1.76, 4.68, 8.21], "O48": [7.46, 9.69, 9.99], "Ti73": [7.03, 5.38, 8.0], "Ti89": [1.12, 5.96, 4.4], "Ti93": [8.12, 3.32, 5.7], "Ti94": [9.22, 3.14, 9.5], "Ti96": [9.86, 6.05, 7.17], "Ti102": [0.97, 3.5, 7.0], "Ti108": [5.88, 9.63, 1.39]}}, {"charge": "+1", "unpaired_electrons": 1, "carriers": "bound", "correction_included_in_hse06_ev": 0.03, "atoms_with_most_spin": [{"atom": "O13", "spin": 0.6, "bonds": "Ti at 1.90, Ti at 1.95 Å"}, {"atom": "O6", "spin": 0.39, "bonds": "Ti at 1.98, Ti at 2.04, Ti at 2.10 Å"}], "other_minima": [{"uncorrected_energy_over_this_in_hse06_ev": 0.29, "unpaired_electrons": 1}, {"uncorrected_energy_over_this_in_hse06_ev": 0.44, "unpaired_electrons": 1}], "unpaired_electrons_tried_in_either_method": [1], "starts": {"HSE06": 6, "r²SCAN": 11}, "largest_force_ev_per_angstrom": 0.033, "relaxed_positions_of_atoms_that_moved_over_0.15_angstrom": {"O1": [-0.15, 3.22, 8.19], "O4": [3.67, 3.84, 6.75], "O6": [7.81, 3.45, 7.83], "O13": [5.88, 3.72, 8.54], "O48": [7.47, 9.67, 9.98], "Ti73": [6.98, 5.24, 8.0], "Ti108": [5.88, 9.61, 1.38]}}, {"charge": "0", "unpaired_electrons": 0, "lowest_of_the_charges_tried_at_fermi_levels": "above 1.73 eV", "unpaired_electrons_tried_in_either_method": [0], "starts": {"HSE06": 2, "r²SCAN": 4}, "largest_force_ev_per_angstrom": 0.021}]}